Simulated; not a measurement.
{"formula": "CuN4H12I4", "space_group": "C2/m", "property": "refractive index and optical absorption", "method": {"name": "r²SCAN+rVV10 by independent particles, moved to HSE06's gap, without excitons, local fields, phonons or spin–orbit coupling", "program": "dft", "known_error": "We have no test on magnets, and in our tests on 54 other crystals with direct gaps over 1.2 eV, it missed the refractive index measured below the gap by 3% on average."}, "notes": ["Spin–orbit coupling, which is left out, narrows the band gap by an estimated 0.12 eV, and may move the onsets by as much.", "The onsets share the error of HSE06's gap. In our tests on 44 magnetic insulators of 3d metals, HSE06 missed the measured gap, mostly an edge of absorption, by 0.7 eV on average, and was usually too wide.", "Coordinates of k are in the reciprocal axes of the conventional cell.", "The remaining notes are on the crystal's structure and ground state.", "r²SCAN binds monovalent Cu in halides too weakly against divalent Cu and the metal, by 0.3 to 0.5 eV for each Cu atom in our tests against measurement. So it makes the real CuCl, CuBr and CuI unstable, and halides with less Cu too stable.", "Without a U, the gap in r²SCAN+rVV10 of a compound with moments on an open d shell can be several times too narrow.", "With spin–orbit coupling a gap in r²SCAN+rVV10 is usually too narrow, so it needn't be nearer the real one than the gap without.", "r²SCAN+rVV10 can choose the wrong magnetic order, or give one to a crystal that really has none."], "caution": "The crystal's structure or ground state is in some doubt; see the notes after the results.", "structure": {"cell": {"a": 11.81, "b": 8.773, "c": 6.522, "beta": 111.86}, "sites": [["Cu", "2a", 0, 0, 0], ["N", "8j", 0.093, 0.1657, 0.2115], ["H", "8j", 0.036, 0.2513, 0.2187], ["H", "8j", 0.1358, 0.1285, 0.3701], ["H", "8j", 0.1584, 0.2149, 0.166], ["I", "4i", 0.1992, 0, 0.7814], ["I", "4i", 0.4077, 0, 0.2825]], "relaxed_in": "r²SCAN+rVV10", "starting_structure": "a calculated one from the Materials Project"}, "values": {"refractive_index_at_long_wavelengths": 2.23, "electronic_permittivity": 4.98, "refractive_index_at_589_nm": 2.66, "refractive_index_at_589_nm_by_polarisation": {"at 23° from a": 1.83, "along b": 1.87, "at 45° from c": 3.79}, "birefringence_at_long_wavelengths": 1.136, "birefringence_at_589_nm": 1.96, "abbe_number": null, "onset_of_direct_absorption_at_1_per_μm_eV": 2.47, "onset_above_band_gap_eV": 0.01, "onset_of_direct_absorption_at_10_per_μm_eV": 2.75, "direct_absorption_at_589_nm_per_μm": 0, "efficiency_of_an_ideal_solar_cell_0.5_μm_thick_by_direct_absorption_percent": 12.9}, "ground_state": {"method": "r²SCAN+rVV10", "program": "dft", "energy_above_hull_meV_per_atom": 53, "magnetic_order": "ferromagnetic", "kind_of_order_is_decided_in_this_method": false}, "notes_on_the_results": {"notes": ["Every transition is moved up by 0.73 eV, which makes the least direct gap 2.47 eV, as in HSE06. That is also its band gap, to within 0.02 eV.", "The transition across r²SCAN+rVV10's least direct gap, at the zone-boundary point k = (0.5, 0.5, −0.5), is weak: its Kane energy 2|p|²/m is 0.34 eV, as a mean over polarisations. The first transition at that point whose mean Kane energy is 1 eV or more lies 0.40 eV higher.", "The polarisations' onsets lie close together: their spread, from where one reaches 1 per μm to where all do, is 0.08 eV.", "Up to 9 eV, the mean ε₂, smoothed, has peaks of 16 at 2.9 eV, 0.24 at 4.9 eV, 2.4 at 6.1 eV and 4.7 at 8.7 eV.", "The mean index rises by 0.8676 from 656 to 486 nm, for an Abbe number of 1.9, which doesn't count, since the crystal absorbs at or near those wavelengths.", "Sunlight (AM1.5G) offers 6.6 mA/cm² above the band gap of 2.47 eV, of which a film 500 nm thick on a mirror, with no reflection at its front, absorbs 6.4. With only the radiative loss of a perfect absorber with that gap, a film's efficiency would be 12.9%.", "In a magnet one shift for all transitions is crude, and those within an ion's own shell, which colour many such crystals, are missing. Local fields, which are strong in a molecule or a molecular ion, would lower the index most along its bonds, and can halve the birefringence. If p, d or f levels of I form a band edge, spin–orbit coupling mixes them, which can brighten a weak or forbidden transition, though not one that parity forbids.", "The remaining notes are on the crystal's structure and ground state.", "The magnetic order is undecided, since the lowest states are too close to rank with confidence.", "The gap depends on the order: in r²SCAN+rVV10 and on the same k-points, another state, with opposed spins and no net moment, has a gap that is 0.06 eV wider."]}, "run_times": {"this_property": ["HSE06 single point with band energies (21 atoms, 30 k-points, bands at 8 k-points, spin-polarised): 59 s on 16 vCPUs (AMD EPYC).", "r²SCAN+rVV10 single point with independent-particle optics, 2 runs (21 atoms, 150 k-points, spin-polarised): 47 s (1 k-point for the optics, 31 empty bands) and 6.8 min (66 empty bands) on 16 vCPUs (AMD EPYC).", "Together these used 2.3 vCPU-hours."]}}